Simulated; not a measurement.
{"formula": "AgZn2InS4", "space_group": "I-42m", "property": "Seebeck coefficient against doping and temperature", "of": {"carriers": "electrons"}, "method": {"name": "Boltzmann equation at a constant relaxation time, on HSE06's bands with spin–orbit coupling, as our own script fitted them to its levels and r²SCAN's", "program": "The DFT code and BoltzTraP2 26.3.1"}, "notes": ["BoltzTraP2 interpolated the bands from 157 k-points that symmetry leaves distinct, and misses further points near the edges by about 2 meV.", "Each mass is that of one parabolic band with as many electrons and the same conductivity or Seebeck coefficient.", "The values without an axis are for grains of all orientations side by side.", "While one sign of carrier conducts, the coefficient depends on how the relaxation time changes with energy, and not on its length. The second set of values has scattering in proportion to the density of states, which in doped crystals missed measurements by more, nearly always falling short, and sometimes had the wrong sign.", "The highest power factor is sought among the dopings of 10¹⁷ to 10²¹ per cm³ that give the coefficient the carriers' own sign, and leave the Fermi level within 0.5 eV of the gap.", "Doping only moves the Fermi level in the static crystal's bands, which is crude at 10²¹ per cm³. Phonon drag and polarons are left out, and whether the crystal can be so doped or so heated isn't calculated.", "The remaining notes are on the crystal's structure and ground state.", "r²SCAN puts Cu's and Ag's filled d levels too high, so such a compound's gap is typically 0.6 to 1.1 eV too narrow, and can close."], "caution": "Some of these results are doubtful; see the notes after them.", "values": {"net_doping_per_cm3": [1e+18, 1e+19, 1e+20, 1e+21], "seebeck_coefficient_microvolt_per_K": {"300 K": [-281, -112, -30, null], "600 K": [-372, -185, -59, null], "900 K": [-427, -236, -86, null]}, "seebeck_coefficient_with_scattering_by_density_of_states_microvolt_per_K": {"300 K": [-231, -75, -11, null], "600 K": [-318, -136, -24, null], "900 K": [-369, -180, -40, null]}, "seebeck_coefficient_by_axis_microvolt_per_K": {"a": {"300 K": [-281, -112, -29, null], "600 K": [-371, -185, -58, null], "900 K": [-427, -235, -86, null]}, "c": {"300 K": [-282, -112, -30, null], "600 K": [-372, -186, -59, null], "900 K": [-428, -236, -87, null]}}, "conductivity_over_relaxation_time_1e18_per_ohm_m_s": {"300 K": [0.14, 1.4, 11, null], "600 K": [0.13, 1.3, 11, null], "900 K": [0.13, 1.2, 10, null]}, "conductivity_over_relaxation_time_by_axis_1e18_per_ohm_m_s": {"a": {"300 K": [0.14, 1.4, 11, null], "600 K": [0.13, 1.3, 11, null], "900 K": [0.13, 1.2, 10, null]}, "c": {"300 K": [0.14, 1.4, 11, null], "600 K": [0.13, 1.3, 11, null], "900 K": [0.12, 1.2, 10, null]}}, "fermi_level_above_the_conduction_band_bottom_eV": {"300 K": [-0.02, 0.08, 0.35, null], "600 K": [-0.09, 0.05, 0.35, null], "900 K": [-0.19, 0.01, 0.33, null]}, "conductivity_mass_in_electron_masses": {"300 K": [0.2, 0.21, 0.26, null], "600 K": [0.21, 0.22, 0.27, null], "900 K": [0.22, 0.23, 0.27, null]}, "seebeck_mass_in_electron_masses": {"300 K": [0.19, 0.19, 0.21, null], "600 K": [0.19, 0.2, 0.21, null], "900 K": [0.2, 0.2, 0.22, null]}, "highest_power_factor_over_relaxation_time_1e10_W_per_m_K2_s": {"300 K": 1.7, "600 K": 4.8, "900 K": 8.5}, "doping_at_that_power_factor_per_cm3": {"300 K": 7e+18, "600 K": 2e+19, "900 K": 4e+19}, "seebeck_coefficient_at_that_power_factor_microvolt_per_K": {"300 K": -133, "600 K": -138, "900 K": -136}, "gap_of_these_bands_eV": 2.17}, "structure": {"cell": {"a": 5.588, "c": 11.236}, "sites": [["Ag", "2a", 0, 0, 0], ["Zn", "4d", 0, 0.5, 0.25], ["In", "2b", 0, 0, 0.5], ["S", "8i", 0.2455, 0.2455, 0.3637]], "relaxed_in": "r²SCAN", "starting_structure": "a calculated one, made by putting other elements into a structure from the Materials Project or the Crystallography Open Database and relaxing it with the learned potential PET-OMat"}, "ground_state": {"method": "r²SCAN", "program": "dft", "energy_above_hull_meV_per_atom": 18, "magnetic_order": "none"}, "notes_on_the_results": {"notes": ["The bands are r²SCAN's, corrected by a fit to HSE06's own levels at 44 k-points. Near the edges the fit misses a point that is left out of it by about 2 meV, on average.", "The bands have a gap of 2.17 eV, against a gap of 1.51 eV in r²SCAN with spin–orbit coupling.", "Within 0.3 eV of their bottom, the conduction bands have minima at Γ (one valley).", "A null Seebeck coefficient at one doping is where the Fermi level would lie over 0.5 eV beyond the gap, which wasn't calculated."], "on_the_method": {"known_error": "In our only tests with gaps over 1 eV in r²SCAN, on three oxides and TiCoSb, whose gaps reach 2.2 eV, it fell short of all 14 measured coefficients, typically by a third."}}, "run_times": {"this_property": ["r²SCAN+SOC single point with band energies, 3 runs (8 atoms, 75 k-points): from 14 s (bands at 30 k-points) to 30 s (bands at 93 k-points) on 16 vCPUs (AMD EPYC), summing to 66 s.", "r²SCAN+SOC single point with band energies, 3 runs (8 atoms, 75 k-points): from 14 s (bands at 4 k-points) to 21 s (bands at 8 k-points) on 4 vCPUs (AMD EPYC), summing to 55 s.", "Gaussian-process model of a hybrid's correction to the bands, 3 runs: 2 to 3 s each on 4 vCPUs (AMD EPYC), summing to 7 s.", "HSE06+SOC single point with band energies, 2 runs (8 atoms, 32 k-points, light settings): 2.4 min (bands at 16 k-points) and 3.1 min (bands at 20 k-points) on 16 vCPUs (AMD EPYC).", "BoltzTraP2, band interpolation and Boltzmann transport (8 atoms, 8 bands, 157 irreducible k-points): 16 s on 4 vCPUs (AMD EPYC).", "BoltzTraP2, band interpolation and search for valleys (8 atoms, 8 bands, 157 irreducible k-points): 16 s on 4 vCPUs (AMD EPYC).", "Together these used 1.9 vCPU-hours."]}}